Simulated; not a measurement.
{"formula": "CrVCl4", "space_group": "C2/c", "property": "refractive index and optical absorption", "method": {"name": "r²SCAN+U by independent particles, moved to HSE06's gap, without excitons, local fields, phonons or spin–orbit coupling", "program": "dft", "known_error": "We have no test on magnets, and in our tests on 54 other crystals with direct gaps over 1.2 eV, it missed the refractive index measured below the gap by 3% on average."}, "notes": ["In a magnet one shift for all transitions is crude, and those within an ion's own shell, which colour many such crystals, are missing.", "The onsets share the error of HSE06's gap. In our tests on 44 magnetic insulators of 3d metals, HSE06 missed the measured gap, mostly an edge of absorption, by 0.7 eV on average, and was usually too wide.", "Coordinates of k are in the reciprocal axes of the conventional cell.", "The remaining notes are on the crystal's structure and ground state.", "In our tests on five chlorides and bromides, the gap in r²SCAN with a U was up to 1.5 eV too narrow.", "r²SCAN+U can choose the wrong magnetic order, or give one to a crystal that really has none.", "With a U, an order of the d orbitals can distort a crystal far more than it really does."], "values": {"refractive_index_at_long_wavelengths": 1.81, "electronic_permittivity": 3.26, "refractive_index_at_589_nm": 1.84, "refractive_index_at_589_nm_by_polarisation": {"nearly perpendicular to the ab plane": 1.81, "at 4° from a": 1.85, "along b": 1.86}, "birefringence_at_long_wavelengths": 0.043, "birefringence_at_589_nm": 0.043, "abbe_number": 30, "onset_of_direct_absorption_at_1_per_μm_eV": 3.24, "onset_above_band_gap_eV": 0.07, "onset_of_direct_absorption_at_10_per_μm_eV": 5.79, "direct_absorption_at_589_nm_per_μm": 0, "efficiency_of_an_ideal_solar_cell_0.5_μm_thick_by_direct_absorption_percent": 2.4}, "structure": {"cell": {"a": 9.972, "b": 10.169, "c": 7.259, "beta": 130.99}, "sites": [["Cr", "4c", 0.25, 0.25, 0], ["V", "4a", 0, 0, 0], ["Cl", "8f", 0.0159, 0.2441, 0.0115], ["Cl", "8f", 0.2308, 0.0106, 0.959]], "relaxed_in": "r²SCAN+U (U = 1 eV on Cr and 1 eV on V)", "starting_structure": "a calculated one from the Alexandria database"}, "ground_state": {"method": "r²SCAN+U", "program": "dft", "energy_above_hull_meV_per_atom": 7, "magnetic_order": "antiferromagnetic"}, "notes_on_the_results": {"notes": ["Every transition is moved up by 1.58 eV, which makes the least direct gap 3.20 eV, as in HSE06. The band gap in HSE06 is 3.17 eV, and without phonons nothing is absorbed between the two.", "The transition across r²SCAN+U's least direct gap, at the zone-boundary point k = (1, 0, −0.5), is forbidden or nearly so: its Kane energy 2|p|²/m is under 0.01 eV. No transition at that point up to 3.0 eV higher has a mean Kane energy of 1 eV.", "Some polarisation reaches 1 per μm at 3.20 eV, and at 3.41 eV all of them do, a spread of 0.21 eV. The first polarisation lies nearly perpendicular to the ab plane and the last along b, 90° apart.", "Up to 10 eV, the mean ε₂, smoothed by 0.1 eV, has peaks of 0.73 at 3.7 eV, 1.6 at 6.4 eV and 4.7 at 9.1 eV.", "Sunlight (AM1.5G) offers 1.1 mA/cm² above the band gap of 3.17 eV, of which a film 500 nm thick on a mirror, with no reflection at its front, absorbs 0.9. With only the radiative loss of a perfect absorber with that gap, a film's efficiency would be 2.4%.", "The remaining notes are on the crystal's structure and ground state.", "The crystal's relaxation began in space group Imma with 12 atoms in the primitive cell, and didn't keep that symmetry."]}, "run_times": {"this_property": ["HSE06 single point with band energies (12 atoms, 3×3×3 k-mesh, bands at 5 k-points, spin-polarised): 36 s on 16 vCPUs (Intel Xeon).", "r²SCAN+U single point with independent-particle optics (12 atoms, 144 k-points, 36-point k-mesh for the optics, 127 bands, k·p interpolation between the k-points, spin-polarised): 64 s on 16 vCPUs (Intel Xeon).", "r²SCAN+U single point with independent-particle optics (12 atoms, 144 k-points, 1 k-point for the optics, 41 empty bands, spin-polarised): 25 s on 16 vCPUs (AMD EPYC).", "Together these used 33 vCPU-minutes."]}}